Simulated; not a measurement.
{"material": "Mo₀.₂₅W₀.₇₅Te₂ on MoS₂", "family": "stacked monolayers of transition-metal dichalcogenides", "design": {"first": "MoS2", "second": "Mo0.25W0.75Te2"}, "what": "The band offsets of one monolayer on another. The barrier for an electron is the second sheet's conduction edge less the first's, and for a hole the first's valence edge less the second's. Where a sheet's two faces are of different elements, the one named last faces the other sheet. A polar sheet's free structure may be given either way up. No sheet's stability was tested. Structures are Cartesian, in Å.", "method": "Each free sheet is relaxed in r²SCAN+rVV10 within its structure type, after a rough relaxation in PBEsol. Its band edges against the vacuum are HSE06's, with r²SCAN's shift by spin–orbit coupling. A slightly strained common cell, relaxed in r²SCAN+rVV10, adds the dipole that joining makes. It stands for a twisted or incommensurate stack, on which the spacing and binding depend. The sheets' mixing of states and screening of each other are left out, as are excitons, and an alloy is one ordered cell. All is in VASP, without spin polarisation.", "check_against_measurements": {"summary": "Five measured barriers for electrons, all between dichalcogenides of Mo, W or Pt, were missed by 0.07 eV on average, and the difference between two that share a sheet by 0.13 eV, against 0.29 for predicting no change. Three are differences of excitons' energies that neglect their binding, so are probably too small (Baranowski 2017, Catanzaro 2023, Zhao 2024), one is converted from a valence offset (Li 2021, with Goryca 2019's gaps), and the only one from tunnelling spectra was missed by 0.26 eV (Zhang 2025). No polar sheet, no sheet of Zr, Hf or Pd, and no gap or binding energy was checked.", "properties": {"barrier for electrons": {"bar": "missed, with only five measured junctions and four independent changes, where it asks for six of each (their error in a change was 0.13 eV, against 0.29 for predicting none)", "least_change_taken_as_resolved": "0.3 eV"}}, "failed": {"barrier for holes": "an error in a change of 1.12 eV, against a bar of 0.35 and 1.07 for predicting no change, mostly through three doubtful measurements among nine"}}, "caution": "Some of these results are doubtful; see the notes after them.", "first": {"name": "MoS2", "formula": "MoS2", "structure_type": "trigonal prisms, like MoS₂", "edges_against_the_facing_vacuum_eV": {"r2SCAN": {"valence": -6.111, "conduction": -4.344}, "HSE06": {"valence": -6.361, "conduction": -4.207}, "HSE06_with_spin_orbit_shift": {"valence": -6.286, "conduction": -4.212}}, "edges_in_this_cell's_zone": ["K", "K"], "gap_eV": 2.074, "least_direct_gap_eV": 2.074, "vacuum_rise_from_far_to_facing_side_eV": 0.0, "before_relaxing": {"symbols": ["S", "Mo", "S"], "cell": [[3.1571, 0.0, 0.0], [-1.57855, 2.734129, 0.0], [0.0, 0.0, 17.153204]], "positions": [[-0.0, 1.822753, 7.0], [0.0, 0.0, 8.576602], [-0.0, 1.822753, 10.153204]]}, "relaxed": {"symbols": ["S", "Mo", "S"], "cell": [[3.174149, 0.0, 0.0], [-1.587075, 2.748894, 0.0], [0.0, 0.0, 17.111484]], "positions": [[-0.0, 1.832596, 7.0], [-0.0, 0.0, 8.555742], [-0.0, 1.832596, 10.111484]]}}, "second": {"name": "Mo0.25W0.75Te2", "formula": "MoW3Te8", "structure_type": "trigonal prisms, with the metals ordered in a 2×2 cell", "edges_against_the_facing_vacuum_eV": {"r2SCAN": {"valence": -4.885, "conduction": -3.723}, "HSE06": {"valence": -5.062, "conduction": -3.582}, "HSE06_with_spin_orbit_shift": {"valence": -4.825, "conduction": -3.601}}, "edges_in_this_cell's_zone": ["K", "K"], "gap_eV": 1.223, "least_direct_gap_eV": 1.223, "vacuum_rise_from_far_to_facing_side_eV": -0.0, "before_relaxing": {"symbols": ["Te", "Mo", "Te", "Te", "W", "Te", "Te", "W", "Te", "Te", "W", "Te"], "cell": [[7.1788, 0.0, 0.0], [-3.5894, 6.217023, 0.0], [0.0, 0.0, 17.58497]], "positions": [[0.0, 2.072341, 7.0], [0.0, 0.0, 8.792485], [0.0, 2.072341, 10.58497], [-1.7947, 5.180853, 7.0], [-1.7947, 3.108512, 8.792485], [-1.7947, 5.180853, 10.58497], [3.5894, 2.072341, 7.0], [3.5894, 0.0, 8.792485], [3.5894, 2.072341, 10.58497], [1.7947, 5.180853, 7.0], [1.7947, 3.108512, 8.792485], [1.7947, 5.180853, 10.58497]]}, "relaxed": {"symbols": ["Te", "Mo", "Te", "Te", "W", "Te", "Te", "W", "Te", "Te", "W", "Te"], "cell": [[7.085691, 0.0, 0.0], [-3.542846, 6.136389, 0.0], [0.0, 0.0, 17.596653]], "positions": [[-0.0, 2.044153, 7.0], [-0.0, 0.0, 8.798326], [-0.0, 2.044153, 10.596653], [-1.772557, 5.114312, 7.0], [-1.767593, 3.070406, 8.798326], [-1.772557, 5.114312, 10.596653], [3.542846, 2.045463, 7.002985], [-0.0, 6.131966, 8.798326], [3.542846, 2.045463, 10.593668], [1.772557, 5.114312, 7.0], [1.767593, 3.070406, 8.798326], [1.772557, 5.114312, 10.596653]]}}, "alignment": "type II, with electrons in MoS₂ and holes in Mo₀.₂₅W₀.₇₅Te₂, 0.72 eV apart", "barriers_from_first_into_second_eV": {"electron": 0.501, "hole": -1.352}, "stack": {"principal_strains": [[-0.0165, -0.0165], [0.0174, 0.0174]], "spacing_A": 3.628, "rigid_binding_meV_per_A2": 17.65, "rise_of_second_sheet_by_the_dipole_eV": -0.11, "before_relaxing": {"symbols": ["S", "Mo", "S", "S", "Mo", "S", "S", "Mo", "S", "S", "Mo", "S", "S", "Mo", "S", "S", "Mo", "S", "S", "Mo", "S", "S", "Mo", "S", "S", "Mo", "S", "S", "Mo", "S", "S", "Mo", "S", "S", "Mo", "S", "S", "Mo", "S", "S", "Mo", "S", "S", "Mo", "S", "S", "Mo", "S", "Te", "Mo", "Te", "Te", "W", "Te", "Te", "W", "Te", "Te", "W", "Te", "Te", "Mo", "Te", "Te", "W", "Te", "Te", "W", "Te", "Te", "W", "Te", "Te", "Mo", "Te", "Te", "W", "Te", "Te", "W", "Te", "Te", "W", "Te"], "cell": [[12.486485, 0.0, 0.0], [-6.243243, 10.813614, 0.0], [0.0, 0.0, 24.200137]], "positions": [[0.0, 1.802269, 7.0], [0.0, 0.0, 8.555742], [0.0, 1.802269, 10.111484], [-1.560811, 4.505673, 7.0], [-1.560811, 2.703404, 8.555742], [-1.560811, 4.505673, 10.111484], [-3.121621, 7.209076, 7.0], [-3.121622, 5.406807, 8.555742], [-3.121621, 7.209076, 10.111484], [-4.682432, 9.91248, 7.0], [-4.682432, 8.110211, 8.555742], [-4.682432, 9.91248, 10.111484], [3.121621, 1.802269, 7.0], [3.121621, 0.0, 8.555742], [3.121621, 1.802269, 10.111484], [1.560811, 4.505673, 7.0], [1.56081, 2.703404, 8.555742], [1.560811, 4.505673, 10.111484], [-0.0, 7.209076, 7.0], [-0.0, 5.406807, 8.555742], [-0.0, 7.209076, 10.111484], [-1.560811, 9.91248, 7.0], [-1.560811, 8.110211, 8.555742], [-1.560811, 9.91248, 10.111484], [6.243243, 1.802269, 7.0], [6.243242, 0.0, 8.555742], [6.243243, 1.802269, 10.111484], [4.682432, 4.505673, 7.0], [4.682432, 2.703404, 8.555742], [4.682432, 4.505673, 10.111484], [3.121621, 7.209076, 7.0], [3.121621, 5.406807, 8.555742], [3.121621, 7.209076, 10.111484], [1.56081, 9.91248, 7.0], [1.56081, 8.110211, 8.555742], [1.56081, 9.91248, 10.111484], [9.364864, 1.802269, 7.0], [9.364863, 0.0, 8.555742], [9.364864, 1.802269, 10.111484], [7.804053, 4.505673, 7.0], [7.804053, 2.703404, 8.555742], [7.804053, 4.505673, 10.111484], [6.243242, 7.209076, 7.0], [6.243242, 5.406807, 8.555742], [6.243242, 7.209076, 10.111484], [4.682431, 9.91248, 7.0], [4.682431, 8.110211, 8.555742], [4.682431, 9.91248, 10.111484], [5.513368, 1.973423, 17.200137], [6.553242, 3.774538, 15.401811], [5.513368, 1.973423, 13.603484], [-0.729875, 9.180192, 17.200137], [6.548743, 0.17, 15.401811], [-0.729875, 9.180192, 13.603484], [2.39108, 3.774538, 17.197152], [-2.809372, 9.185243, 15.401811], [2.39108, 3.774538, 13.606469], [2.389748, 0.170001, 17.200137], [3.43387, 1.968372, 15.401811], [2.389748, 0.170001, 13.603484], [-0.729875, 5.577961, 17.200137], [0.309999, 7.379076, 15.401811], [-0.729875, 5.577961, 13.603484], [-0.729874, 1.971116, 17.200137], [0.3055, 3.774538, 15.401811], [-0.729874, 1.971116, 13.603484], [-3.852163, 7.379076, 17.197152], [9.677113, 1.976166, 15.401811], [-3.852163, 7.379076, 13.606469], [8.63299, 3.774539, 17.200137], [-2.809372, 5.57291, 15.401811], [8.63299, 3.774539, 13.603484], [5.513368, 9.182499, 17.200137], [0.31, 0.17, 15.401811], [5.513368, 9.182499, 13.603484], [5.513368, 5.575654, 17.200137], [6.548742, 7.379076, 15.401811], [5.513368, 5.575654, 13.603484], [8.634323, 0.17, 17.197152], [3.43387, 5.580704, 15.401811], [8.634323, 0.17, 13.606469], [2.389748, 7.379077, 17.200137], [3.43387, 9.177449, 15.401811], [2.389748, 7.379077, 13.603484]]}, "relaxed": {"symbols": ["S", "Mo", "S", "S", "Mo", "S", "S", "Mo", "S", "S", "Mo", "S", "S", "Mo", "S", "S", "Mo", "S", "S", "Mo", "S", "S", "Mo", "S", "S", "Mo", "S", "S", "Mo", "S", "S", "Mo", "S", "S", "Mo", "S", "S", "Mo", "S", "S", "Mo", "S", "S", "Mo", "S", "S", "Mo", "S", "Te", "Mo", "Te", "Te", "W", "Te", "Te", "W", "Te", "Te", "W", "Te", "Te", "Mo", "Te", "Te", "W", "Te", "Te", "W", "Te", "Te", "W", "Te", "Te", "Mo", "Te", "Te", "W", "Te", "Te", "W", "Te", "Te", "W", "Te"], "cell": [[12.486485, 0.0, 0.0], [-6.243243, 10.813614, 0.0], [0.0, 0.0, 24.329529]], "positions": [[0.000721, 1.803021, 7.0], [-0.000275, -0.000767, 8.572436], [0.004822, 1.800797, 10.142582], [-1.560157, 4.504671, 7.000735], [-1.559864, 2.70252, 8.574383], [-1.56294, 4.502993, 10.149858], [-3.120879, 7.209837, 7.000059], [9.364597, 5.406011, 8.572488], [-3.116814, 7.207612, 10.142707], [-4.68179, 9.911483, 7.000696], [-4.681511, 8.109345, 8.57436], [-4.684541, 9.90986, 10.149688], [3.121961, 1.802344, 7.00052], [3.119807, 0.000646, 8.574522], [3.122849, 1.802825, 10.153749], [1.559398, 4.505554, 7.000485], [1.562269, 2.704247, 8.573763], [1.557135, 4.509231, 10.147084], [0.00033, 7.209152, 7.000539], [-0.001834, 5.407451, 8.57459], [0.001252, 7.209651, 10.153715], [-1.562212, 9.912345, 7.00048], [-1.559342, 8.111117, 8.573827], [-1.564519, 9.916098, 10.147139], [6.24397, 1.803028, 7.000013], [6.242954, -0.000767, 8.572461], [6.248088, 1.800806, 10.142622], [4.683077, 4.50467, 7.000713], [4.683374, 2.702535, 8.574354], [4.680317, 4.503032, 10.149706], [3.122334, 7.209848, 7.00002], [3.121356, 5.406053, 8.57245], [3.126517, 7.207621, 10.142685], [1.56144, 9.911457, 7.000736], [1.561763, 8.109318, 8.57442], [1.558713, 9.909889, 10.149758], [9.365184, 1.802361, 7.000518], [9.363078, 0.000659, 8.574488], [9.366146, 1.802828, 10.153745], [7.802655, 4.505545, 7.000459], [7.805501, 2.704283, 8.573766], [7.800326, 4.509211, 10.146904], [6.243565, 7.209137, 7.000516], [6.241439, 5.407452, 8.574527], [6.244468, 7.209702, 10.153756], [4.681047, 9.912348, 7.00044], [4.683891, 8.111091, 8.57376], [4.678699, 9.916001, 10.14689], [5.513225, 1.972526, 17.329269], [6.553396, 3.775265, 15.551868], [5.506845, 1.97352, 13.778318], [-0.730692, 9.181961, 17.328765], [6.548895, 0.170596, 15.550812], [-0.727038, 9.177049, 13.775396], [2.390525, 3.77532, 17.324857], [-2.808806, 9.186499, 15.551394], [2.394225, 3.770674, 13.779334], [2.390273, 0.169458, 17.329157], [3.432979, 1.967025, 15.555295], [2.393444, 0.172702, 13.772962], [-0.730898, 5.576698, 17.329262], [0.309391, 7.378529, 15.555747], [-0.727813, 5.579904, 13.772918], [-0.730068, 1.972047, 17.329529], [0.30367, 3.774953, 15.551597], [-0.736419, 1.973076, 13.778216], [-3.851865, 7.379096, 17.325314], [9.676643, 1.97692, 15.555474], [-3.858241, 7.379985, 13.782319], [8.633816, 3.775409, 17.32907], [-2.807814, 5.572309, 15.551307], [8.637558, 3.770644, 13.775238], [5.512336, 9.182189, 17.32919], [0.310481, 0.169711, 15.551592], [5.516047, 9.177327, 13.775146], [5.512297, 5.576061, 17.329417], [6.545943, 7.378485, 15.555459], [5.515315, 5.579406, 13.77288], [8.63392, 0.169489, 17.325017], [3.435489, 5.582102, 15.551427], [8.63712, 0.172817, 13.776985], [2.391322, 7.379203, 17.329459], [3.434704, 9.176783, 15.551352], [2.384888, 7.38001, 13.778286]]}}, "notes_on_the_results": {"known_limit": "The telluride alloy of Mo and W is in its prismatic form. Grown crystals with over about 8% of W are distorted semimetals instead (Rhodes et al., arXiv:1610.02480)."}, "run_times": ["r²SCAN+rVV10 relaxation of a free sheet in VASP, on 10×10 k-points (3 atoms): 214 s on 16 vCPUs (AMD EPYC).", "r²SCAN and HSE06 bands of a free sheet in VASP, on 18×18 k-points (3 atoms): 207 s on 16 vCPUs (AMD EPYC).", "r²SCAN bands of a free sheet with spin–orbit coupling in VASP, on 36×36 k-points (3 atoms): 238 s on 16 vCPUs (AMD EPYC).", "r²SCAN+rVV10 relaxation of a free sheet in VASP, on 5×5 k-points (12 atoms): 1,601 s on 16 vCPUs (AMD EPYC).", "r²SCAN and HSE06 bands of a free sheet in VASP, on 6×6 k-points (12 atoms): 385 s on 60 vCPUs (Intel Xeon).", "r²SCAN bands of a free sheet with spin–orbit coupling in VASP, on 6×6 k-points (12 atoms): 180 s on 60 vCPUs (Intel Xeon).", "r²SCAN+rVV10 search for the stack's spacing in VASP, on 2×2 k-points (84 atoms): 1,991 s on 60 vCPUs (Intel Xeon).", "r²SCAN+rVV10 relaxation of the stack in VASP, on 2×2 k-points (84 atoms): 3,244 s on 60 vCPUs (AMD EPYC).", "r²SCAN+rVV10 energy and dipole of the stack in VASP, on 2×2 k-points (84 atoms): 1,048 s on 60 vCPUs (Intel Xeon).", "r²SCAN+rVV10 energy and dipole of the stack's lower sheet in VASP, on 2×2 k-points (48 atoms): 797 s on 60 vCPUs (AMD EPYC).", "r²SCAN+rVV10 energy and dipole of the stack's upper sheet in VASP, on 2×2 k-points (36 atoms): 768 s on 60 vCPUs (AMD EPYC)."]}